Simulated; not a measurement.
{"formula": "NaLi2YSb2", "space_group": "P-3m1", "property": "refractive index and optical absorption", "method": {"name": "r²SCAN by independent particles, moved to HSE06's gap, without excitons, local fields, phonons or spin–orbit coupling", "program": "dft", "known_error": "In our tests on 54 crystals with direct gaps over 1.2 eV, it missed the refractive index measured below the gap by 3% on average, while Abbe numbers were about a quarter too high, and absorption near the edge was often only half the measured."}, "notes": ["If p, d or f levels of Sb form a band edge, spin–orbit coupling mixes them, which can shrink the spread between polarisations.", "The remaining notes are on the crystal's structure and ground state.", "With spin–orbit coupling a gap in r²SCAN is usually too narrow, so it needn't be nearer the real one than the gap without."], "caution": "Some of these results are doubtful; see the notes after them.", "structure": {"cell": {"a": 4.619, "c": 7.405}, "sites": [["Na", "1a", 0, 0, 0], ["Li", "2d", "1/3", "2/3", 0.1652], ["Y", "1b", 0, 0, 0.5], ["Sb", "2d", "1/3", "2/3", 0.7397]], "relaxed_in": "r²SCAN", "starting_structure": "a calculated one, made by putting other elements into a structure from the Materials Project or the Crystallography Open Database and relaxing it with the learned potential PET-OMat"}, "values": {"refractive_index_at_long_wavelengths": 3.36, "electronic_permittivity": 11.3, "refractive_index_at_589_nm": 4.64, "refractive_index_at_589_nm_by_polarisation": {"across c": 5.15, "along c": 3.43}, "birefringence_at_long_wavelengths": 0.004, "birefringence_at_589_nm": 1.721, "abbe_number": null, "onset_of_direct_absorption_at_1_per_μm_eV": 1.35, "onset_above_band_gap_eV": 0.99, "onset_of_direct_absorption_at_10_per_μm_eV": 1.69, "direct_absorption_at_589_nm_per_μm": 25, "efficiency_of_an_ideal_solar_cell_0.5_μm_thick_by_direct_absorption_percent": 3.4}, "ground_state": {"method": "r²SCAN", "program": "dft", "energy_above_hull_meV_per_atom": 0, "magnetic_order": "none"}, "notes_on_the_results": {"notes": ["Every transition is moved up by 0.24 eV, which makes the least direct gap 1.31 eV, as in HSE06. The band gap in HSE06 is 0.36 eV, and without phonons nothing is absorbed between the two.", "The transition across r²SCAN's least direct gap, at Γ, is allowed: its Kane energy 2|p|²/m is 1.82 eV, as a mean over polarisations (0.00 across c and 5.5 along c).", "Some polarisation reaches 1 per μm at 1.32 eV, and at 1.56 eV all of them do, a spread of 0.25 eV. By axis, it is first reached at 1.56 eV across c and 1.32 eV along c.", "Up to 8 eV, the mean ε₂, smoothed by 0.1 eV, has peaks of 15 at 2.3 eV and 11 at 4.8 eV.", "Light of 589 nm lies above the direct gap, so the index there is the real part of a complex one, which we haven't tested and which can change fast with the wavelength. The mean index doesn't rise from 656 nm to 486, where it is 4.27 and 3.46, so it has no Abbe number.", "Sunlight (AM1.5G) offers 67.5 mA/cm² above the band gap of 0.36 eV, of which a film 500 nm thick on a mirror, with no reflection at its front, absorbs 34.1 by direct transitions. With only the radiative loss of a perfect absorber with that gap, a film's efficiency would be 3.4%. With so indirect a gap a real film also absorbs with a phonon's help, as silicon does, and could be far more efficient.", "Spin–orbit coupling, which is left out, narrows the least direct gap by 0.15 eV, and may move the onsets by as much. A solar cell's efficiency could be far from this one.", "The onsets share the error of HSE06's gap. In our tests on 27 semiconductors to which it gave under 1 eV, HSE06 missed the measured gap by 0.2 eV on average.", "The remaining notes are on the crystal's structure and ground state.", "In r²SCAN, a gap as narrow as this crystal's is often half the real one, or less."]}, "run_times": {"this_property": ["HSE06 single point with band energies (6 atoms, 144 k-points, bands at 1 k-point): 21 s on 16 vCPUs (Intel Xeon).", "r²SCAN single point with independent-particle optics (6 atoms, 288 k-points, 60 bands, k·p interpolation between the k-points): 28 s on 4 vCPUs (Intel Xeon).", "r²SCAN single point with independent-particle optics (6 atoms, 288 k-points, 1 k-point for the optics, 15 empty bands): 10 s on 4 vCPUs (Intel Xeon).", "Together these used 8.1 vCPU-minutes."]}}